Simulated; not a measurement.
{"formula": "Ca2La4Ti5O18", "space_group": "R-3m", "property": "electric field gradients and quadrupole couplings", "method": {"name": "r²SCAN", "program": "dft", "known_error": "In our tests on 74 crystals, 83 quadrupole couplings of various elements lay typically 10% from the measured ones, and within 25% four times in five, though small ones can be far off."}, "notes": ["The gradients are for atoms at rest. Vzz is the tensor's principal value of largest size. A coupling is the size of eQVzz/h, for the isotope's tabulated quadrupole moment Q (Stone, IAEA, INDC(NDS)-0833, 2021). A site's number counts its element's sites in the structure's order.", "The remaining notes are on the crystal's structure and ground state.", "The gap in r²SCAN is typically 20 to 30% too narrow, by our tests."], "caution": "Some of these results are doubtful; see the notes after them.", "values": {"sites": {"Ca": {"Vzz_1e21_V_per_m2": -0.3, "asymmetry": 0.0, "isotope": "43Ca", "quadrupole_coupling_size_MHz": 0.291, "highest_NQR_line_MHz": 0.062}, "La1": {"Vzz_1e21_V_per_m2": -6.25, "asymmetry": 0.0, "Vzz_axis": "along c", "isotope": "139La", "quadrupole_coupling_size_MHz": 31.1, "highest_NQR_line_MHz": 6.67}, "La2": {"Vzz_1e21_V_per_m2": -3.7, "asymmetry": 0.0, "Vzz_axis": "along c", "isotope": "139La", "quadrupole_coupling_size_MHz": 18.4, "highest_NQR_line_MHz": 3.95}, "Ti1": {"Vzz_1e21_V_per_m2": 0.02, "asymmetry": 0.0, "isotope": "49Ti", "quadrupole_coupling_size_MHz": 0.121, "highest_NQR_line_MHz": 0.026}, "Ti2": {"Vzz_1e21_V_per_m2": 0.55, "asymmetry": 0.0, "isotope": "49Ti", "quadrupole_coupling_size_MHz": 3.3, "highest_NQR_line_MHz": 0.707}, "Ti3": {"Vzz_1e21_V_per_m2": 2.77, "asymmetry": 0.0, "isotope": "49Ti", "quadrupole_coupling_size_MHz": 16.5, "highest_NQR_line_MHz": 3.54}, "O1": {"Vzz_1e21_V_per_m2": -2.52, "asymmetry": 0.57, "isotope": "17O", "quadrupole_coupling_size_MHz": 1.56, "highest_NQR_line_MHz": 0.444}, "O2": {"Vzz_1e21_V_per_m2": -0.5, "asymmetry": 0.81, "isotope": "17O", "quadrupole_coupling_size_MHz": 0.312, "highest_NQR_line_MHz": 0.085}, "O3": {"Vzz_1e21_V_per_m2": 0.42, "asymmetry": 0.95, "isotope": "17O", "quadrupole_coupling_size_MHz": 0.262, "highest_NQR_line_MHz": 0.07}}}, "structure": {"cell": {"a": 5.491, "c": 39.697}, "sites": [["Ca", "6c", 0, 0, 0.3635], ["La", "6c", 0, 0, 0.0872], ["La", "6c", 0, 0, 0.1881], ["Ti", "3a", 0, 0, 0], ["Ti", "6c", 0, 0, 0.2775], ["Ti", "6c", 0, 0, 0.4498], ["O", "18h", 0.1606, 0.8394, 0.1379], ["O", "18h", 0.1665, 0.8335, 0.4169], ["O", "18h", 0.1656, 0.8344, 0.9718]], "relaxed_in": "r²SCAN", "starting_structure": "a calculated one from the Materials Project"}, "ground_state": {"method": "r²SCAN", "program": "dft", "energy_above_hull_meV_per_atom": 54, "magnetic_order": "none"}, "notes_on_the_results": {"notes": ["Where the asymmetry is near 1, Vzz's sign and axis say little."]}, "run_times": {"this_property": ["r²SCAN single point with electric field gradients (29 atoms, 121 k-points): 22 s on 4 vCPUs (Intel Xeon)."]}}